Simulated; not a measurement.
{"formula": "Na3Sr2EuBiSb2", "space_group": "Amm2", "property": "electric field gradients and quadrupole couplings", "method": {"name": "r²SCAN+rVV10", "program": "dft", "known_error": "In our tests on 74 crystals, none a known magnet or with a U, 83 quadrupole couplings lay typically 10% from the measured ones, but small ones can be far off, and in four salts with nearly degenerate d orbitals Fe's Mössbauer splittings were mostly 1.6 to 3 times too large."}, "notes": ["The gradients are for atoms at rest. Vzz is the tensor's principal value of largest size. A coupling is the size of eQVzz/h, for the isotope's tabulated quadrupole moment Q (Stone, IAEA, INDC(NDS)-0833, 2021, and for Bi arXiv:2503.19488). A site's number counts its element's sites in the structure's order. The gradients are calculated with harder PAW data than usual, which can change the gradients at elements other than Bi by about a tenth.", "Spin–orbit coupling is left out, which can move the gradients at and beside Eu, Bi and Sb. In our tests it moved some heavy elements' by next to nothing, and Bi's in Bi₂Se₃ by over half.", "We haven't compared a gradient at Eu with measurement, so the known error doesn't cover it.", "The gradients are those of the magnetic state, whose order, uneven filling of the orbitals or slight distortion can give a site a gradient or an asymmetry that the structure's symmetry forbids. Where it makes a site's atoms differ, the largest is given. An NQR line leaves out the hyperfine field of that order, which would split it.", "The remaining notes are on the crystal's structure and ground state.", "r²SCAN can make the volume of a compound of divalent Eu 5% too small.", "r²SCAN puts europium's filled 4f states too high, so the real gap may be much wider than r²SCAN's.", "The ground state's two gaps alone don't show whether spin–orbit coupling has inverted the bands.", "With spin–orbit coupling a gap in r²SCAN+rVV10 is usually too narrow, unless the bands are inverted, so it needn't be nearer the real one than the gap without.", "r²SCAN+rVV10 can choose the wrong magnetic order, or give one to a crystal that really has none."], "caution": "The crystal's structure or ground state is in some doubt; see the notes after the results.", "values": {"sites": {"Na1": {"Vzz_1e21_V_per_m2": -0.44, "asymmetry": 0.09, "isotope": "23Na", "quadrupole_coupling_size_MHz": 1.11, "highest_NQR_line_MHz": 0.554}, "Na2": {"Vzz_1e21_V_per_m2": -0.31, "asymmetry": 0.24, "isotope": "23Na", "quadrupole_coupling_size_MHz": 0.791, "highest_NQR_line_MHz": 0.399}, "Sr": {"Vzz_1e21_V_per_m2": 5.02, "asymmetry": 0.15, "isotope": "87Sr", "quadrupole_coupling_size_MHz": 37.1, "highest_NQR_line_MHz": 6.16}, "Eu": {"Vzz_1e21_V_per_m2": 10.6, "asymmetry": 0.0, "isotope": "151Eu", "quadrupole_coupling_size_MHz": 232, "highest_NQR_line_MHz": 69.6}, "Bi": {"Vzz_1e21_V_per_m2": -21.1, "asymmetry": 0.19, "Vzz_axis": "along a", "isotope": "209Bi", "quadrupole_coupling_size_MHz": 215, "highest_NQR_line_MHz": 35.8}, "Sb": {"Vzz_1e21_V_per_m2": 0.88, "asymmetry": 0.51, "isotope": "121Sb", "quadrupole_coupling_size_MHz": 11.6, "highest_NQR_line_MHz": 3.33}}}, "structure": {"cell": {"a": 4.853, "b": 14.169, "c": 8.234}, "sites": [["Na", "2a", 0, 0, 0], ["Na", "4d", 0, 0.1221, 0.366], ["Sr", "4e", 0.5, 0.2112, 0.0313], ["Eu", "2b", 0.5, 0, 0.6628], ["Bi", "2b", 0.5, 0, 0.2476], ["Sb", "4d", 0, 0.1647, 0.7422]], "relaxed_in": "r²SCAN+rVV10", "starting_structure": "a calculated one from the Open Quantum Materials Database"}, "ground_state": {"method": "r²SCAN+rVV10", "program": "dft", "energy_above_hull_meV_per_atom": 2, "magnetic_order": "ferromagnetic", "kind_of_order_is_decided_in_this_method": false}, "notes_on_the_results": {"notes": ["By Löwdin's projections, Bi's p orbital along the axis of Vzz holds 1.54 electrons, and the two across it 1.42 each on average. These counts move charge from anions to cations, so they compare only between sites with like neighbours, and to about 0.03 electron. In our tests an imbalance of under 0.2 electron followed the gradient poorly.", "The remaining notes are on the crystal's structure and ground state.", "The magnetic order is undecided, since the lowest states are too close to rank with confidence.", "The gap depends on the order: in r²SCAN+rVV10 and on the same k-points, another state, with opposed spins and no net moment, has a gap that is 0.11 eV wider."]}, "run_times": {"this_property": ["r²SCAN+rVV10 single point with electric field gradients (9 atoms, 240 k-points, spin-polarised, 800 eV cutoff): 98 s on 16 vCPUs (AMD EPYC).", "r²SCAN+rVV10 single point (9 atoms, 240 k-points, spin-polarised): 83 s on 16 vCPUs (Intel Xeon).", "Together these used 48 vCPU-minutes."]}}